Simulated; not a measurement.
{"formula": "PbWO4", "space_group": "I4_1/a", "property": "relaxed structure and ground state", "method": {"name": "revPBE", "program": "dft", "in_general": "The crystal is relaxed with density functional theory in a plane-wave PAW code, using revPBE, a GGA functional, with spin. DFT starts from a learned potential's guess (PET-MAD or PET-OMat) where that lies near the starting structure, and from the starting structure too where the guess goes far. A few collinear magnetic orders are tried wherever a moment survives, and the relaxation keeps the starting symmetry unless such an order lowers it. All this is at 0 K, for perfectly ordered crystals, without zero-point energy, spin–orbit coupling, a Hubbard U or long-range dispersion forces.", "caveats": ["Spin–orbit coupling, which is left out, may narrow this gap. In our tests on 186 insulators with lead, pooled over methods from PBE and r²SCAN to hybrids and G₀W₀, it took 0.3 eV off the gap in the median, and up to 1.4."]}, "structure": {"origin_choice": 2, "cell": {"a": 5.591, "c": 12.489}, "sites": [["Pb", "4a", 0, 0.25, 0.125], ["W", "4b", 0, 0.25, 0.625], ["O", "16f", 0.1333, 0.0165, 0.7047]], "relaxed_in": "revPBE", "starting_structure": "a measured one from the Crystallography Open Database", "before_relaxation": {"space_group": "I4_1/a", "origin_choice": 2, "cell": {"a": 5.432, "c": 12.048}, "sites": [["Pb", "4a", 0, 0.25, 0.125], ["W", "4b", 0, 0.25, 0.625], ["O", "16f", 0.1416, 0.0158, 0.7092]]}}, "values": {"volume_Å3_per_atom": 16.27, "density_g_per_cm3": 7.74, "formation_energy_eV_per_atom": -1.829, "band_gap_eV": 3.56, "least_direct_gap_eV": 3.62, "magnetic_order": "none"}, "measured": ["Measured at 290 K: a = 5.432 Å and c = 12.048 Å (Chipaux et al., Journal of Alloys and Compounds, 2001; COD 9009813). The relaxed volume is 9.8% larger. In the measured cell, the relaxed fractional coordinates put every atom within 0.08 Å of its measured place."], "notes_on_the_results": {"notes": ["Relaxed PbWO₄: space group I4_1/a, 12 atoms in the primitive cell, 16.27 Å³ per atom, 7.74 g/cm³", "Neighbours: Pb has 8 O (4 at 2.70 and 4 at 2.72 Å) [PbO₈ triangular dodecahedron]. W has 4 O at 1.80 Å [WO₄ tetrahedron]. O has 1 W at 1.80 Å and 2 Pb at 2.70 and 2.72 Å. The shortest Pb–W distance is 3.95 Å.", "Formation energy: −1.829 eV per atom, from fcc Pb (space group Fm-3m), bcc W (space group Im-3m) and O₂ molecules.", "Magnetism: no moments survive from a start with parallel spins.", "Band gap (revPBE): 3.56 eV, indirect, from a point near k = (0.36, 0.36, 0) to a point near k = (0.47, 0.02, 0). The least direct gap is 3.62 eV, at a point near k = (0.46, 0.02, 0). Spin–orbit coupling, which is left out, may narrow this gap. In our tests on 186 insulators with lead, pooled over methods from PBE and r²SCAN to hybrids and G₀W₀, it took 0.3 eV off the gap in the median, and up to 1.4. Here k is in the reciprocal axes of the conventional cell."]}, "run_times": {"this_calculation": ["revPBE single point (12 atoms, 75 k-points, spin-polarised): 22 s on 4 vCPUs (Intel Xeon).", "revPBE relaxation (12 atoms, 75 k-points, 11 steps): 18 s on 4 vCPUs (AMD EPYC).", "revPBE relaxation (12 atoms, 200 k-points, 2 steps): 4 s on 16 vCPUs (Intel Xeon).", "revPBE single point with band energies, 2 runs (12 atoms, 4×4×4 k-mesh): 5 s (bands at 21 k-points) and 16 s (bands at 46 k-points) on 4 vCPUs (Intel Xeon).", "Together these used 5.1 vCPU-minutes."]}}